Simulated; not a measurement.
{"material": "amorphous Hf₂Y₂O₇ on 4H-SiC", "family": "amorphous insulators on GaN and silicon carbide", "design": {"channel": "4H-SiC", "host": "Y", "guest": "Hf", "share": 0.5, "nitrogen": 0}, "what": "one periodic stack of amorphous Hf₂Y₂O₇ and 4H-SiC(0001), with two interfaces", "formula": "Hf16Y16C120H24O68Si120", "method": "Quenched from the melt with the learned potential PET-MAD, and partly relaxed in r²SCAN with the channel's inner planes held. The barriers use this stack's line-up, HSE06 edges for the channel, and dielectric-dependent PBE0 edges for the vibrating glass. The channel is two mirrored halves, whose backs are capped with hydrogen and face each other across a gap.", "check_against_measurements": {"summary": "Barriers for holes were compared with 18 photoemission values from three groups, mostly of simple oxides on GaN. A change of insulator within one group's values was 0.63 eV off, against 1.03 eV for predicting no change, but among the metal oxides alone it was hardly better than predicting no change. Barriers for electrons failed the same check (1.6 eV off, no better than no change), and oxynitrides, the interface's own dipole and the other properties are unchecked.", "properties": {"barrier for holes": {"bar": "missed, with an error in a change of 0.63 eV, where 0.5 was allowed and predicting no change gives 1.03", "least_change_taken_as_resolved": "0.65 eV"}}, "failed": {"barrier for electrons": "an error in a change of 1.63 eV, against a bar of 0.50 and 1.60 for predicting no change"}}, "known_limit": "Against 12 measured cases on GaN and SiC, ten of this method's conduction edges were within about 0.8 eV, as often high as low. MgO's was about 3 eV too low, and that of an oxide of Al and Ti 1.5 eV too high. So a change in the barrier for electrons between insulators was no better than predicting none.", "caveats": ["By our own rule, a cell is partly crystallised if its cations' strongest Bragg peak is over half a perfect crystal's. Glassy ones have 0.15 to 0.4 of it, and some lie between.", "The hybrid's gaps of these glasses can miss those of real films by about 2 eV either way. Silica's is 9.9 eV against a measured 8.9 (Afanas'ev and Stesmans, 2000), and MgO's barriers on GaN are 2.3 eV for holes and 0.1 for electrons, against a measured 1.2 and 2.8 (Supardan and colleagues, 2019)."], "against_photoemission": "This very pair wasn't compared. In the check's Al₂Hf₂O₇ on 4H-SiC, the insulator's conduction edge over the channel's valence edge is 0.24 eV below one group's measured value, and the barrier for holes is 1.01 eV above one group's measured value. In the check's HfO₂ on 4H-SiC, the insulator's conduction edge over the channel's valence edge is 0.23 eV above one group's measured value, and the barrier for holes is 0.57 eV above one group's measured value. This design may miss by another amount.", "quench_ps": 13.8, "partly_crystallised": false, "strongest_bragg_peak_of_the_cations": 0.289, "barriers_ev": {"electrons": 0.488, "holes": 2.56}, "r2scan_gap_at_one_k_point_ev": 2.747, "largest_force_left_ev_angstrom": 0.108, "structure_from_learned_potential": {"lattice_angstrom": [[9.228, 5.328, 0.0], [-9.228, 5.328, 0.0], [0.0, 0.0, 43.708]], "sites_fractional": [["Si", 0.9962, 0.4951, 0.6264], ["Si", 0.1563, 0.825, 0.6272], ["Si", 0.9964, 0.0013, 0.6284], ["Si", 0.1646, 0.3302, 0.6254], ["Si", 0.3295, 0.665, 0.6292], ["Si", 0.3251, 0.1632, 0.6256], ["Si", 0.4983, 0.5038, 0.6258], ["Si", 0.6629, 0.8374, 0.6281], ["Si", 0.4922, 0.9998, 0.6281], ["Si", 0.656, 0.3328, 0.6268], ["Si", 0.8311, 0.6659, 0.6271], ["Si", 0.8259, 0.1684, 0.6267], ["C", 0.1632, 0.6632, 0.613], ["C", 0.3253, 0.9949, 0.6131], ["C", 0.1612, 0.1638, 0.6115], ["C", 0.3306, 0.5015, 0.6125], ["C", 0.4949, 0.8333, 0.6138], ["C", 0.4923, 0.3333, 0.6118], ["C", 0.6665, 0.6708, 0.6131], ["C", 0.8293, 0.0015, 0.6133], ["C", 0.6584, 0.1661, 0.6127], ["C", 0.8292, 0.4981, 0.613], ["C", 0.9954, 0.8329, 0.613], ["C", 0.9966, 0.3309, 0.6122], ["Si", 0.1665, 0.6662, 0.5697], ["Si", 0.3319, 0.9987, 0.5696], ["Si", 0.1656, 0.1659, 0.569], ["Si", 0.3329, 0.5007, 0.5694], ["Si", 0.499, 0.8333, 0.5701], ["Si", 0.4987, 0.3333, 0.5691], ["Si", 0.6671, 0.668, 0.5696], ["Si", 0.8326, 0.0001, 0.5699], ["Si", 0.6649, 0.1662, 0.5696], ["Si", 0.8328, 0.4997, 0.5696], ["Si", 0.9992, 0.8335, 0.5697], ["Si", 0.9993, 0.3328, 0.5692], ["C", 0.1667, 0.5, 0.5551], ["C", 0.3333, 0.8333, 0.5551], ["C", 0.1667, 1.0, 0.5551], ["C", 0.3333, 0.3333, 0.5551], ["C", 0.5, 0.6667, 0.5551], ["C", 0.5, 0.1667, 0.5551], ["C", 0.6667, 0.5, 0.5551], ["C", 0.8333, 0.8333, 0.5551], ["C", 0.6667, 1.0, 0.5551], ["C", 0.8333, 0.3333, 0.5551], ["C", 0.0, 0.6667, 0.5551], ["C", 0.0, 0.1667, 0.5551], ["Si", 0.1667, 0.5, 0.5118], ["Si", 0.3333, 0.8333, 0.5118], ["Si", 0.1667, 1.0, 0.5118], ["Si", 0.3333, 0.3333, 0.5118], ["Si", 0.5, 0.6667, 0.5118], ["Si", 0.5, 0.1667, 0.5118], ["Si", 0.6667, 0.5, 0.5118], ["Si", 0.8333, 0.8333, 0.5118], ["Si", 0.6667, 1.0, 0.5118], ["Si", 0.8333, 0.3333, 0.5118], ["Si", 0.0, 0.6667, 0.5118], ["Si", 0.0, 0.1667, 0.5118], ["C", 0.1667, 0.6667, 0.4973], ["C", 0.3333, 0.0, 0.4973], ["C", 0.1667, 0.1667, 0.4973], ["C", 0.3333, 0.5, 0.4973], ["C", 0.5, 0.8333, 0.4973], ["C", 0.5, 0.3333, 0.4973], ["C", 0.6667, 0.6667, 0.4973], ["C", 0.8333, 0.0, 0.4973], ["C", 0.6667, 0.1667, 0.4973], ["C", 0.8333, 0.5, 0.4973], ["C", 0.0, 0.8333, 0.4973], ["C", 0.0, 0.3333, 0.4973], ["Si", 0.1667, 0.6667, 0.4542], ["Si", 0.3333, 0.0, 0.4542], ["Si", 0.1667, 0.1667, 0.4542], ["Si", 0.3333, 0.5, 0.4542], ["Si", 0.5, 0.8333, 0.4542], ["Si", 0.5, 0.3333, 0.4542], ["Si", 0.6667, 0.6667, 0.4542], ["Si", 0.8333, 0.0, 0.4542], ["Si", 0.6667, 0.1667, 0.4542], ["Si", 0.8333, 0.5, 0.4542], ["Si", 0.0, 0.8333, 0.4542], ["Si", 0.0, 0.3333, 0.4542], ["C", 1.0, 0.5, 0.4399], ["C", 0.1667, 0.8333, 0.4399], ["C", 0.0, 0.0, 0.4399], ["C", 0.1667, 0.3333, 0.4399], ["C", 0.3333, 0.6667, 0.4399], ["C", 0.3333, 0.1667, 0.4399], ["C", 0.5, 0.5, 0.4399], ["C", 0.6667, 0.8333, 0.4399], ["C", 0.5, 1.0, 0.4399], ["C", 0.6667, 0.3333, 0.4399], ["C", 0.8333, 0.6667, 0.4399], ["C", 0.8333, 0.1667, 0.4399], ["Si", 1.0, 0.5, 0.3966], ["Si", 0.1667, 0.8333, 0.3966], ["Si", 0.0, 0.0, 0.3966], ["Si", 0.1667, 0.3333, 0.3966], ["Si", 0.3333, 0.6667, 0.3966], ["Si", 0.3333, 0.1667, 0.3966], ["Si", 0.5, 0.5, 0.3966], ["Si", 0.6667, 0.8333, 0.3966], ["Si", 0.5, 1.0, 0.3966], ["Si", 0.6667, 0.3333, 0.3966], ["Si", 0.8333, 0.6667, 0.3966], ["Si", 0.8333, 0.1667, 0.3966], ["C", 0.1667, 0.6667, 0.3821], ["C", 0.3333, 0.0, 0.3821], ["C", 0.1667, 0.1667, 0.3821], ["C", 0.3333, 0.5, 0.3821], ["C", 0.5, 0.8333, 0.3821], ["C", 0.5, 0.3333, 0.3821], ["C", 0.6667, 0.6667, 0.3821], ["C", 0.8333, 0.0, 0.3821], ["C", 0.6667, 0.1667, 0.3821], ["C", 0.8333, 0.5, 0.3821], ["C", 0.0, 0.8333, 0.3821], ["C", 0.0, 0.3333, 0.3821], ["H", 0.1667, 0.6667, 0.3577], ["H", 0.3333, 0.0, 0.3577], ["H", 0.1667, 0.1667, 0.3577], ["H", 0.3333, 0.5, 0.3577], ["H", 0.5, 0.8333, 0.3577], ["H", 0.5, 0.3333, 0.3577], ["H", 0.6667, 0.6667, 0.3577], ["H", 0.8333, 0.0, 0.3577], ["H", 0.6667, 0.1667, 0.3577], ["H", 0.8333, 0.5, 0.3577], ["H", 0.0, 0.8333, 0.3577], ["H", 0.0, 0.3333, 0.3577], ["Si", 0.009, 0.5082, 0.0011], ["Si", 0.1698, 0.8362, 0.9993], ["Si", 0.0033, 0.0034, 0.9989], ["Si", 0.1723, 0.3434, 0.0009], ["Si", 0.3402, 0.6742, 0.001], ["Si", 0.332, 0.169, 0.0007], ["Si", 0.5034, 0.4999, 0.9995], ["Si", 0.6668, 0.8378, 0.9996], ["Si", 0.5023, 0.0085, 0.9987], ["Si", 0.6788, 0.3409, 0.0025], ["Si", 0.8306, 0.6707, 1.0], ["Si", 0.8363, 0.1719, 0.9987], ["C", 0.1725, 0.6719, 0.015], ["C", 0.3348, 0.0038, 0.014], ["C", 0.1671, 0.1721, 0.0142], ["C", 0.3393, 0.5055, 0.0146], ["C", 0.5035, 0.8419, 0.0142], ["C", 0.5047, 0.3343, 0.0142], ["C", 0.6652, 0.6699, 0.0144], ["C", 0.8363, 0.0045, 0.0128], ["C", 0.6711, 0.1702, 0.0146], ["C", 0.8414, 0.5091, 0.015], ["C", 0.0013, 0.8366, 0.0138], ["C", 0.0021, 0.3372, 0.0142], ["Si", 0.1675, 0.6676, 0.0579], ["Si", 0.3336, 0.0004, 0.0573], ["Si", 0.1663, 0.1672, 0.0575], ["Si", 0.3346, 0.501, 0.0577], ["Si", 0.5006, 0.835, 0.0574], ["Si", 0.5006, 0.3333, 0.0576], ["Si", 0.6661, 0.6674, 0.0575], ["Si", 0.8339, 0.0008, 0.057], ["Si", 0.6673, 0.1666, 0.0577], ["Si", 0.8351, 0.5021, 0.058], ["Si", 0.0001, 0.834, 0.0571], ["Si", 0.9999, 0.3335, 0.0576], ["C", 0.1667, 0.5, 0.0719], ["C", 0.3333, 0.8333, 0.0719], ["C", 0.1667, 1.0, 0.0719], ["C", 0.3333, 0.3333, 0.0719], ["C", 0.5, 0.6667, 0.0719], ["C", 0.5, 0.1667, 0.0719], ["C", 0.6667, 0.5, 0.0719], ["C", 0.8333, 0.8333, 0.0719], ["C", 0.6667, 1.0, 0.0719], ["C", 0.8333, 0.3333, 0.0719], ["C", 0.0, 0.6667, 0.0719], ["C", 0.0, 0.1667, 0.0719], ["Si", 0.1667, 0.5, 0.1152], ["Si", 0.3333, 0.8333, 0.1152], ["Si", 0.1667, 1.0, 0.1152], ["Si", 0.3333, 0.3333, 0.1152], ["Si", 0.5, 0.6667, 0.1152], ["Si", 0.5, 0.1667, 0.1152], ["Si", 0.6667, 0.5, 0.1152], ["Si", 0.8333, 0.8333, 0.1152], ["Si", 0.6667, 1.0, 0.1152], ["Si", 0.8333, 0.3333, 0.1152], ["Si", 0.0, 0.6667, 0.1152], ["Si", 0.0, 0.1667, 0.1152], ["C", 0.1667, 0.6667, 0.1296], ["C", 0.3333, 0.0, 0.1296], ["C", 0.1667, 0.1667, 0.1296], ["C", 0.3333, 0.5, 0.1296], ["C", 0.5, 0.8333, 0.1296], ["C", 0.5, 0.3333, 0.1296], ["C", 0.6667, 0.6667, 0.1296], ["C", 0.8333, 0.0, 0.1296], ["C", 0.6667, 0.1667, 0.1296], ["C", 0.8333, 0.5, 0.1296], ["C", 0.0, 0.8333, 0.1296], ["C", 0.0, 0.3333, 0.1296], ["Si", 0.1667, 0.6667, 0.1728], ["Si", 0.3333, 0.0, 0.1728], ["Si", 0.1667, 0.1667, 0.1728], ["Si", 0.3333, 0.5, 0.1728], ["Si", 0.5, 0.8333, 0.1728], ["Si", 0.5, 0.3333, 0.1728], ["Si", 0.6667, 0.6667, 0.1728], ["Si", 0.8333, 0.0, 0.1728], ["Si", 0.6667, 0.1667, 0.1728], ["Si", 0.8333, 0.5, 0.1728], ["Si", 0.0, 0.8333, 0.1728], ["Si", 0.0, 0.3333, 0.1728], ["C", 1.0, 0.5, 0.1871], ["C", 0.1667, 0.8333, 0.1871], ["C", 0.0, 0.0, 0.1871], ["C", 0.1667, 0.3333, 0.1871], ["C", 0.3333, 0.6667, 0.1871], ["C", 0.3333, 0.1667, 0.1871], ["C", 0.5, 0.5, 0.1871], ["C", 0.6667, 0.8333, 0.1871], ["C", 0.5, 1.0, 0.1871], ["C", 0.6667, 0.3333, 0.1871], ["C", 0.8333, 0.6667, 0.1871], ["C", 0.8333, 0.1667, 0.1871], ["Si", 1.0, 0.5, 0.2304], ["Si", 0.1667, 0.8333, 0.2304], ["Si", 0.0, 0.0, 0.2304], ["Si", 0.1667, 0.3333, 0.2304], ["Si", 0.3333, 0.6667, 0.2304], ["Si", 0.3333, 0.1667, 0.2304], ["Si", 0.5, 0.5, 0.2304], ["Si", 0.6667, 0.8333, 0.2304], ["Si", 0.5, 1.0, 0.2304], ["Si", 0.6667, 0.3333, 0.2304], ["Si", 0.8333, 0.6667, 0.2304], ["Si", 0.8333, 0.1667, 0.2304], ["C", 0.1667, 0.6667, 0.2449], ["C", 0.3333, 0.0, 0.2449], ["C", 0.1667, 0.1667, 0.2449], ["C", 0.3333, 0.5, 0.2449], ["C", 0.5, 0.8333, 0.2449], ["C", 0.5, 0.3333, 0.2449], ["C", 0.6667, 0.6667, 0.2449], ["C", 0.8333, 0.0, 0.2449], ["C", 0.6667, 0.1667, 0.2449], ["C", 0.8333, 0.5, 0.2449], ["C", 0.0, 0.8333, 0.2449], ["C", 0.0, 0.3333, 0.2449], ["H", 0.1667, 0.6667, 0.2693], ["H", 0.3333, 0.0, 0.2693], ["H", 0.1667, 0.1667, 0.2693], ["H", 0.3333, 0.5, 0.2693], ["H", 0.5, 0.8333, 0.2693], ["H", 0.5, 0.3333, 0.2693], ["H", 0.6667, 0.6667, 0.2693], ["H", 0.8333, 0.0, 0.2693], ["H", 0.6667, 0.1667, 0.2693], ["H", 0.8333, 0.5, 0.2693], ["H", 0.0, 0.8333, 0.2693], ["H", 0.0, 0.3333, 0.2693], ["O", 0.5824, 0.4935, 0.7301], ["O", 0.3942, 0.2707, 0.8419], ["Hf", 0.2179, 0.2519, 0.8185], ["Hf", 0.9778, 0.9138, 0.7522], ["O", 0.9129, 0.5637, 0.9123], ["Hf", 0.7672, 0.9668, 0.7936], ["O", 0.1814, 0.3636, 0.9629], ["O", 0.5262, 0.8025, 0.8996], ["O", 0.126, 0.0457, 0.8291], ["O", 0.321, 0.1744, 0.9633], ["O", 0.3373, 0.9608, 0.7843], ["O", 0.8057, 0.4596, 0.7168], ["O", 0.6235, 0.5361, 0.7903], ["O", 0.0024, 0.491, 0.6643], ["Y", 0.4104, 0.34, 0.6939], ["O", 0.0243, 0.5052, 0.9629], ["O", 0.8166, 0.1786, 0.6637], ["O", 0.6639, 0.0242, 0.7152], ["O", 0.3425, 0.8659, 0.724], ["O", 0.5604, 0.8293, 0.7855], ["Y", 0.1807, 0.7115, 0.7584], ["Hf", 0.8576, 0.3629, 0.9336], ["O", 0.3512, 0.5036, 0.9084], ["Hf", 0.3872, 0.1511, 0.762], ["Hf", 0.0028, 0.629, 0.8731], ["O", 0.7536, 0.8763, 0.8347], ["O", 0.0281, 0.3549, 0.9131], ["O", 0.2571, 0.4254, 0.8517], ["Hf", 0.7122, 0.6718, 0.8245], ["O", 0.68, 0.2202, 0.9087], ["Y", 0.6466, 0.9958, 0.9297], ["O", 0.1651, 0.8282, 0.9626], ["O", 0.6572, 0.8433, 0.6661], ["O", 0.7115, 0.3561, 0.9651], ["O", 0.634, 0.3316, 0.6634], ["Y", 0.7041, 0.2088, 0.8557], ["Y", 0.4348, 0.5495, 0.7592], ["O", 0.4792, 0.9984, 0.6661], ["O", 0.6592, 0.8417, 0.962], ["O", 0.9978, 0.0087, 0.6652], ["Y", 0.8822, 0.0724, 0.6981], ["O", 0.4739, 0.0455, 0.8491], ["Hf", 0.4218, 0.3987, 0.8773], ["Hf", 0.4727, 0.9334, 0.8108], ["O", 0.9306, 0.0808, 0.7635], ["O", 0.5378, 0.6012, 0.8541], ["Hf", 0.9719, 0.6236, 0.6945], ["O", 0.1874, 0.0505, 0.7396], ["Hf", 0.4885, 0.8498, 0.6982], ["O", 0.8418, 0.8104, 0.7869], ["O", 0.0302, 0.2603, 0.8181], ["O", 0.83, 0.8397, 0.9085], ["Y", 0.6237, 0.6645, 0.9284], ["Y", 0.28, 0.047, 0.8637], ["Hf", 0.0363, 0.3118, 0.8663], ["O", 0.3229, 0.2889, 0.7791], ["Y", 0.925, 0.9568, 0.8682], ["O", 0.1228, 0.5965, 0.7167], ["Hf", 0.1561, 0.4498, 0.6957], ["O", 0.1016, 0.1693, 0.8833], ["O", 0.8118, 0.6689, 0.9628], ["O", 0.3405, 0.6729, 0.9634], ["O", 0.5132, 0.7085, 0.7227], ["O", 0.014, 0.0057, 0.9609], ["O", 0.865, 0.6636, 0.8472], ["O", 0.5121, 0.0276, 0.9613], ["O", 0.3144, 0.1544, 0.6629], ["O", 0.6037, 0.2643, 0.7701], ["Hf", 0.2068, 0.5374, 0.9334], ["O", 0.329, 0.6625, 0.6671], ["O", 0.291, 0.417, 0.7206], ["O", 0.5081, 0.4846, 0.9624], ["O", 0.84, 0.1274, 0.8709], ["O", 0.0943, 0.849, 0.8845], ["O", 0.9232, 0.4192, 0.8574], ["O", 0.4538, 0.1787, 0.7182], ["O", 0.8357, 0.6599, 0.6652], ["O", 0.9826, 0.2964, 0.7189], ["O", 0.0221, 0.7619, 0.7326], ["Y", 0.1593, 0.1922, 0.933], ["Y", 0.2571, 0.9797, 0.6965], ["O", 0.9252, 0.5013, 0.7749], ["O", 0.3463, 0.2033, 0.9023], ["O", 0.3495, 0.7555, 0.8342], ["Y", 0.9926, 0.8023, 0.9342], ["Hf", 0.7284, 0.4663, 0.7602], ["Hf", 0.387, 0.6654, 0.8694], ["O", 0.2211, 0.5351, 0.7723], ["O", 0.5948, 0.4646, 0.9031], ["O", 0.1343, 0.8014, 0.665], ["O", 0.1732, 0.3295, 0.6627], ["Y", 0.5198, 0.2848, 0.9368], ["O", 0.8448, 0.868, 0.7193], ["O", 0.6929, 0.0937, 0.8109], ["O", 0.8335, 0.1818, 0.9602], ["Y", 0.0065, 0.3476, 0.7702], ["Y", 0.6823, 0.2273, 0.6987], ["Y", 0.6729, 0.6778, 0.6963], ["O", 0.5096, 0.5179, 0.6631], ["O", 0.1953, 0.6287, 0.8904]]}, "structure_after_r2scan": {"lattice_angstrom": [[9.228, 5.328, 0.0], [-9.228, 5.328, 0.0], [0.0, 0.0, 43.708]], "sites_fractional": [["Si", 0.9972, 0.4934, 0.6262], ["Si", 0.1571, 0.8235, 0.6271], ["Si", 0.9972, 0.9988, 0.6278], ["Si", 0.163, 0.3277, 0.6252], ["Si", 0.33, 0.6626, 0.629], ["Si", 0.326, 0.1625, 0.6258], ["Si", 0.499, 0.5022, 0.6259], ["Si", 0.6638, 0.8355, 0.6276], ["Si", 0.4931, 0.9977, 0.6279], ["Si", 0.6571, 0.331, 0.6269], ["Si", 0.8325, 0.6637, 0.627], ["Si", 0.8274, 0.1665, 0.6264], ["C", 0.1641, 0.662, 0.613], ["C", 0.3262, 0.9941, 0.6133], ["C", 0.1621, 0.1626, 0.6116], ["C", 0.3305, 0.4989, 0.6127], ["C", 0.4954, 0.8314, 0.6138], ["C", 0.4935, 0.332, 0.612], ["C", 0.6674, 0.669, 0.6131], ["C", 0.8302, 0.9998, 0.6131], ["C", 0.6595, 0.1645, 0.6129], ["C", 0.8298, 0.496, 0.6131], ["C", 0.9962, 0.8309, 0.6128], ["C", 0.9965, 0.3293, 0.6118], ["Si", 0.1667, 0.6659, 0.5697], ["Si", 0.3319, 0.9985, 0.5697], ["Si", 0.1657, 0.1657, 0.569], ["Si", 0.3329, 0.5001, 0.5695], ["Si", 0.499, 0.8329, 0.57], ["Si", 0.4986, 0.333, 0.5692], ["Si", 0.6674, 0.6676, 0.5696], ["Si", 0.8328, 0.9998, 0.5698], ["Si", 0.665, 0.1659, 0.5696], ["Si", 0.8327, 0.4992, 0.5696], ["Si", 0.9994, 0.833, 0.5696], ["Si", 0.9993, 0.3325, 0.5691], ["C", 0.1667, 0.5, 0.5551], ["C", 0.3333, 0.8333, 0.5551], ["C", 0.1667, 1.0, 0.5551], ["C", 0.3333, 0.3333, 0.5551], ["C", 0.5, 0.6667, 0.5551], ["C", 0.5, 0.1667, 0.5551], ["C", 0.6667, 0.5, 0.5551], ["C", 0.8333, 0.8333, 0.5551], ["C", 0.6667, 1.0, 0.5551], ["C", 0.8333, 0.3333, 0.5551], ["C", 0.0, 0.6667, 0.5551], ["C", 0.0, 0.1667, 0.5551], ["Si", 0.1667, 0.5, 0.5118], ["Si", 0.3333, 0.8333, 0.5118], ["Si", 0.1667, 1.0, 0.5118], ["Si", 0.3333, 0.3333, 0.5118], ["Si", 0.5, 0.6667, 0.5118], ["Si", 0.5, 0.1667, 0.5118], ["Si", 0.6667, 0.5, 0.5118], ["Si", 0.8333, 0.8333, 0.5118], ["Si", 0.6667, 1.0, 0.5118], ["Si", 0.8333, 0.3333, 0.5118], ["Si", 0.0, 0.6667, 0.5118], ["Si", 0.0, 0.1667, 0.5118], ["C", 0.1667, 0.6667, 0.4973], ["C", 0.3333, 0.0, 0.4973], ["C", 0.1667, 0.1667, 0.4973], ["C", 0.3333, 0.5, 0.4973], ["C", 0.5, 0.8333, 0.4973], ["C", 0.5, 0.3333, 0.4973], ["C", 0.6667, 0.6667, 0.4973], ["C", 0.8333, 0.0, 0.4973], ["C", 0.6667, 0.1667, 0.4973], ["C", 0.8333, 0.5, 0.4973], ["C", 0.0, 0.8333, 0.4973], ["C", 0.0, 0.3333, 0.4973], ["Si", 0.1667, 0.6667, 0.4542], ["Si", 0.3333, 0.0, 0.4542], ["Si", 0.1667, 0.1667, 0.4542], ["Si", 0.3333, 0.5, 0.4542], ["Si", 0.5, 0.8333, 0.4542], ["Si", 0.5, 0.3333, 0.4542], ["Si", 0.6667, 0.6667, 0.4542], ["Si", 0.8333, 0.0, 0.4542], ["Si", 0.6667, 0.1667, 0.4542], ["Si", 0.8333, 0.5, 0.4542], ["Si", 0.0, 0.8333, 0.4542], ["Si", 0.0, 0.3333, 0.4542], ["C", 1.0, 0.5, 0.4399], ["C", 0.1667, 0.8333, 0.4399], ["C", 0.0, 0.0, 0.4399], ["C", 0.1667, 0.3333, 0.4399], ["C", 0.3333, 0.6667, 0.4399], ["C", 0.3333, 0.1667, 0.4399], ["C", 0.5, 0.5, 0.4399], ["C", 0.6667, 0.8333, 0.4399], ["C", 0.5, 1.0, 0.4399], ["C", 0.6667, 0.3333, 0.4399], ["C", 0.8333, 0.6667, 0.4399], ["C", 0.8333, 0.1667, 0.4399], ["Si", 1.0, 0.5, 0.3966], ["Si", 0.1667, 0.8333, 0.3966], ["Si", 0.0, 0.0, 0.3966], ["Si", 0.1667, 0.3333, 0.3966], ["Si", 0.3333, 0.6667, 0.3966], ["Si", 0.3333, 0.1667, 0.3966], ["Si", 0.5, 0.5, 0.3966], ["Si", 0.6667, 0.8333, 0.3966], ["Si", 0.5, 1.0, 0.3966], ["Si", 0.6667, 0.3333, 0.3966], ["Si", 0.8333, 0.6667, 0.3966], ["Si", 0.8333, 0.1667, 0.3966], ["C", 0.1667, 0.6667, 0.3821], ["C", 0.3333, 0.0, 0.3821], ["C", 0.1667, 0.1667, 0.3821], ["C", 0.3333, 0.5, 0.3821], ["C", 0.5, 0.8333, 0.3821], ["C", 0.5, 0.3333, 0.3821], ["C", 0.6667, 0.6667, 0.3821], ["C", 0.8333, 0.0, 0.3821], ["C", 0.6667, 0.1667, 0.3821], ["C", 0.8333, 0.5, 0.3821], ["C", 0.0, 0.8333, 0.3821], ["C", 0.0, 0.3333, 0.3821], ["H", 0.1667, 0.6667, 0.3577], ["H", 0.3333, 0.0, 0.3577], ["H", 0.1667, 0.1667, 0.3577], ["H", 0.3333, 0.5, 0.3577], ["H", 0.5, 0.8333, 0.3577], ["H", 0.5, 0.3333, 0.3577], ["H", 0.6667, 0.6667, 0.3577], ["H", 0.8333, 0.0, 0.3577], ["H", 0.6667, 0.1667, 0.3577], ["H", 0.8333, 0.5, 0.3577], ["H", 0.0, 0.8333, 0.3577], ["H", 0.0, 0.3333, 0.3577], ["Si", 0.0093, 0.505, 0.001], ["Si", 0.1704, 0.8338, 0.9994], ["Si", 0.0035, 0.0, 0.9988], ["Si", 0.1722, 0.34, 0.0012], ["Si", 0.3397, 0.6711, 0.0009], ["Si", 0.3325, 0.1668, 0.0009], ["Si", 0.5036, 0.4971, 0.9996], ["Si", 0.6671, 0.8344, 0.9997], ["Si", 0.5024, 0.0063, 0.9989], ["Si", 0.6797, 0.3388, 0.0023], ["Si", 0.8313, 0.668, 0.0001], ["Si", 0.8363, 0.1682, 0.9991], ["C", 0.1725, 0.6695, 0.0149], ["C", 0.3349, 0.0016, 0.0141], ["C", 0.1672, 0.1695, 0.0142], ["C", 0.3393, 0.5031, 0.0146], ["C", 0.5036, 0.8393, 0.0139], ["C", 0.5054, 0.3321, 0.0142], ["C", 0.666, 0.6676, 0.0144], ["C", 0.8365, 0.0014, 0.0129], ["C", 0.6713, 0.1682, 0.0146], ["C", 0.8419, 0.5069, 0.0148], ["C", 0.0018, 0.8341, 0.0138], ["C", 0.0022, 0.3345, 0.0143], ["Si", 0.1675, 0.6671, 0.0577], ["Si", 0.3337, 0.9999, 0.0573], ["Si", 0.1661, 0.1667, 0.0576], ["Si", 0.3347, 0.5006, 0.0577], ["Si", 0.5004, 0.8345, 0.0573], ["Si", 0.5009, 0.3328, 0.0576], ["Si", 0.6662, 0.6668, 0.0575], ["Si", 0.8339, 0.0002, 0.057], ["Si", 0.6672, 0.1662, 0.0576], ["Si", 0.8353, 0.5017, 0.0579], ["Si", 0.0001, 0.8334, 0.0571], ["Si", 0.9999, 0.333, 0.0576], ["C", 0.1667, 0.5, 0.0719], ["C", 0.3333, 0.8333, 0.0719], ["C", 0.1667, 1.0, 0.0719], ["C", 0.3333, 0.3333, 0.0719], ["C", 0.5, 0.6667, 0.0719], ["C", 0.5, 0.1667, 0.0719], ["C", 0.6667, 0.5, 0.0719], ["C", 0.8333, 0.8333, 0.0719], ["C", 0.6667, 1.0, 0.0719], ["C", 0.8333, 0.3333, 0.0719], ["C", 0.0, 0.6667, 0.0719], ["C", 0.0, 0.1667, 0.0719], ["Si", 0.1667, 0.5, 0.1152], ["Si", 0.3333, 0.8333, 0.1152], ["Si", 0.1667, 1.0, 0.1152], ["Si", 0.3333, 0.3333, 0.1152], ["Si", 0.5, 0.6667, 0.1152], ["Si", 0.5, 0.1667, 0.1152], ["Si", 0.6667, 0.5, 0.1152], ["Si", 0.8333, 0.8333, 0.1152], ["Si", 0.6667, 1.0, 0.1152], ["Si", 0.8333, 0.3333, 0.1152], ["Si", 0.0, 0.6667, 0.1152], ["Si", 0.0, 0.1667, 0.1152], ["C", 0.1667, 0.6667, 0.1296], ["C", 0.3333, 0.0, 0.1296], ["C", 0.1667, 0.1667, 0.1296], ["C", 0.3333, 0.5, 0.1296], ["C", 0.5, 0.8333, 0.1296], ["C", 0.5, 0.3333, 0.1296], ["C", 0.6667, 0.6667, 0.1296], ["C", 0.8333, 0.0, 0.1296], ["C", 0.6667, 0.1667, 0.1296], ["C", 0.8333, 0.5, 0.1296], ["C", 0.0, 0.8333, 0.1296], ["C", 0.0, 0.3333, 0.1296], ["Si", 0.1667, 0.6667, 0.1728], ["Si", 0.3333, 0.0, 0.1728], ["Si", 0.1667, 0.1667, 0.1728], ["Si", 0.3333, 0.5, 0.1728], ["Si", 0.5, 0.8333, 0.1728], ["Si", 0.5, 0.3333, 0.1728], ["Si", 0.6667, 0.6667, 0.1728], ["Si", 0.8333, 0.0, 0.1728], ["Si", 0.6667, 0.1667, 0.1728], ["Si", 0.8333, 0.5, 0.1728], ["Si", 0.0, 0.8333, 0.1728], ["Si", 0.0, 0.3333, 0.1728], ["C", 1.0, 0.5, 0.1871], ["C", 0.1667, 0.8333, 0.1871], ["C", 0.0, 0.0, 0.1871], ["C", 0.1667, 0.3333, 0.1871], ["C", 0.3333, 0.6667, 0.1871], ["C", 0.3333, 0.1667, 0.1871], ["C", 0.5, 0.5, 0.1871], ["C", 0.6667, 0.8333, 0.1871], ["C", 0.5, 1.0, 0.1871], ["C", 0.6667, 0.3333, 0.1871], ["C", 0.8333, 0.6667, 0.1871], ["C", 0.8333, 0.1667, 0.1871], ["Si", 1.0, 0.5, 0.2304], ["Si", 0.1667, 0.8333, 0.2304], ["Si", 0.0, 0.0, 0.2304], ["Si", 0.1667, 0.3333, 0.2304], ["Si", 0.3333, 0.6667, 0.2304], ["Si", 0.3333, 0.1667, 0.2304], ["Si", 0.5, 0.5, 0.2304], ["Si", 0.6667, 0.8333, 0.2304], ["Si", 0.5, 1.0, 0.2304], ["Si", 0.6667, 0.3333, 0.2304], ["Si", 0.8333, 0.6667, 0.2304], ["Si", 0.8333, 0.1667, 0.2304], ["C", 0.1667, 0.6667, 0.2449], ["C", 0.3333, 0.0, 0.2449], ["C", 0.1667, 0.1667, 0.2449], ["C", 0.3333, 0.5, 0.2449], ["C", 0.5, 0.8333, 0.2449], ["C", 0.5, 0.3333, 0.2449], ["C", 0.6667, 0.6667, 0.2449], ["C", 0.8333, 0.0, 0.2449], ["C", 0.6667, 0.1667, 0.2449], ["C", 0.8333, 0.5, 0.2449], ["C", 0.0, 0.8333, 0.2449], ["C", 0.0, 0.3333, 0.2449], ["H", 0.1667, 0.6667, 0.2693], ["H", 0.3333, 0.0, 0.2693], ["H", 0.1667, 0.1667, 0.2693], ["H", 0.3333, 0.5, 0.2693], ["H", 0.5, 0.8333, 0.2693], ["H", 0.5, 0.3333, 0.2693], ["H", 0.6667, 0.6667, 0.2693], ["H", 0.8333, 0.0, 0.2693], ["H", 0.6667, 0.1667, 0.2693], ["H", 0.8333, 0.5, 0.2693], ["H", 0.0, 0.8333, 0.2693], ["H", 0.0, 0.3333, 0.2693], ["O", 0.6002, 0.4983, 0.7297], ["O", 0.4005, 0.2599, 0.8425], ["Hf", 0.2267, 0.2417, 0.8185], ["Hf", 0.9847, 0.9083, 0.7522], ["O", 0.9162, 0.5543, 0.912], ["Hf", 0.7757, 0.9592, 0.7939], ["O", 0.1806, 0.3563, 0.9632], ["O", 0.5257, 0.7893, 0.9002], ["O", 0.1333, 0.0354, 0.8291], ["O", 0.3222, 0.1705, 0.9636], ["O", 0.3478, 0.9532, 0.7849], ["O", 0.8144, 0.4522, 0.717], ["O", 0.6303, 0.5304, 0.7902], ["O", 0.0034, 0.4877, 0.6641], ["Y", 0.4331, 0.3399, 0.6939], ["O", 0.0255, 0.5001, 0.9627], ["O", 0.8196, 0.1739, 0.6636], ["O", 0.6739, 0.023, 0.7153], ["O", 0.349, 0.8633, 0.7238], ["O", 0.5686, 0.8186, 0.786], ["Y", 0.1853, 0.7048, 0.7581], ["Hf", 0.8597, 0.3531, 0.9337], ["O", 0.3519, 0.4895, 0.9091], ["Hf", 0.3967, 0.1415, 0.7619], ["Hf", 0.0065, 0.6179, 0.873], ["O", 0.7609, 0.8678, 0.8351], ["O", 0.0298, 0.3432, 0.9134], ["O", 0.2642, 0.4167, 0.852], ["Hf", 0.7168, 0.6632, 0.8249], ["O", 0.683, 0.2086, 0.9088], ["Y", 0.6439, 0.9847, 0.9302], ["O", 0.1676, 0.826, 0.9626], ["O", 0.6586, 0.8408, 0.6657], ["O", 0.7141, 0.3522, 0.9648], ["O", 0.6354, 0.3287, 0.6638], ["Y", 0.7104, 0.1982, 0.8558], ["Y", 0.4466, 0.5475, 0.7587], ["O", 0.4811, 0.9944, 0.6661], ["O", 0.6595, 0.8346, 0.9621], ["O", 0.9987, 0.0019, 0.6647], ["Y", 0.8975, 0.0773, 0.6975], ["O", 0.481, 0.0337, 0.8498], ["Hf", 0.4254, 0.3868, 0.8782], ["Hf", 0.4804, 0.9228, 0.8113], ["O", 0.9411, 0.0764, 0.7645], ["O", 0.544, 0.5907, 0.855], ["Hf", 0.9768, 0.6192, 0.6941], ["O", 0.1962, 0.0395, 0.7401], ["Hf", 0.4979, 0.8507, 0.6982], ["O", 0.8501, 0.8042, 0.7872], ["O", 0.0397, 0.252, 0.8184], ["O", 0.8329, 0.8298, 0.9082], ["Y", 0.6274, 0.6547, 0.9288], ["Y", 0.2864, 0.0353, 0.8639], ["Hf", 0.0421, 0.3021, 0.8662], ["O", 0.3317, 0.2779, 0.7793], ["Y", 0.9332, 0.9475, 0.8683], ["O", 0.1308, 0.5956, 0.716], ["Hf", 0.1733, 0.4534, 0.6957], ["O", 0.1084, 0.1611, 0.8833], ["O", 0.8138, 0.6645, 0.9628], ["O", 0.3401, 0.6679, 0.9632], ["O", 0.5192, 0.7063, 0.7223], ["O", 0.0143, 0.0001, 0.9609], ["O", 0.8679, 0.6512, 0.8468], ["O", 0.5125, 0.0264, 0.9613], ["O", 0.3183, 0.1557, 0.6633], ["O", 0.6136, 0.2629, 0.7701], ["Hf", 0.2091, 0.528, 0.9337], ["O", 0.3313, 0.6578, 0.6671], ["O", 0.307, 0.4146, 0.7195], ["O", 0.5087, 0.4803, 0.9627], ["O", 0.8473, 0.1181, 0.8706], ["O", 0.097, 0.8388, 0.8844], ["O", 0.9283, 0.4088, 0.8572], ["O", 0.4651, 0.1732, 0.7184], ["O", 0.8392, 0.656, 0.6651], ["O", 0.998, 0.2971, 0.7194], ["O", 0.0191, 0.7498, 0.7335], ["Y", 0.1606, 0.1854, 0.9333], ["Y", 0.2667, 0.978, 0.6957], ["O", 0.9362, 0.4967, 0.7751], ["O", 0.3482, 0.1898, 0.9025], ["O", 0.3559, 0.7442, 0.8343], ["Y", 0.9944, 0.7926, 0.9339], ["Hf", 0.7402, 0.4646, 0.7601], ["Hf", 0.3901, 0.652, 0.8695], ["O", 0.2311, 0.5304, 0.7716], ["O", 0.5973, 0.4509, 0.904], ["O", 0.1372, 0.7998, 0.665], ["O", 0.1627, 0.3225, 0.6625], ["Y", 0.5198, 0.2669, 0.9371], ["O", 0.8542, 0.8705, 0.7193], ["O", 0.6985, 0.0833, 0.8113], ["O", 0.8332, 0.1743, 0.9607], ["Y", 0.0171, 0.3418, 0.7699], ["Y", 0.6928, 0.2258, 0.6981], ["Y", 0.6825, 0.6822, 0.6955], ["O", 0.5126, 0.5173, 0.6632], ["O", 0.1971, 0.6157, 0.8901]]}, "definitions": "The barrier for holes is the channel's valence edge less the insulator's, and that for electrons is the insulator's conduction edge less the channel's. By our own rule, the glass's valence edge passes over one filled level for every 20 anions, which in oxides usually puts it 0.2 to 0.7 eV under the highest, and with nitrogen can put it further. Its conduction edge passes over up to as many empty levels that are spread over fewer than ten atoms.", "run_times": ["r²SCAN and HSE06 on the channel's crystal (8 atoms): 8 s on 16 vCPUs (Intel Xeon).", "melt, quench and vibrations of the glass with PET-MAD, 6 runs (99 atoms): 831 to 927 s each on 4 vCPUs (Intel Xeon).", "r²SCAN relaxation of the glass in the DFT code, 6 runs (99 atoms): 112 to 301 s each on 16 vCPUs (AMD EPYC, Intel Xeon).", "levels of the glass in the DFT code, once with HSE06 and twice with dielectric-dependent PBE0, 6 runs (99 atoms): 342 to 863 s each on 16 vCPUs (AMD EPYC, Intel Xeon).", "melt and quench of the insulator on the channel with PET-MAD, 10 runs (268 atoms): 1,264 to 1,493 s each on 16 vCPUs (AMD EPYC).", "r²SCAN relaxation of the stack in the DFT code, 10 runs (364 atoms): 239 to 1,013 s each on 16 vCPUs (AMD EPYC, Intel Xeon)."]}